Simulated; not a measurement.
{"title": "On LaF₃(0001), one La atom takes 2 NMe₃", "sort": "ligand addition", "process": "A model of a step in thermal atomic layer etching. Materials and reagents are varied systematically, so this pair needn't be a known or workable etch.", "surface": "LaF₃(0001). The reacting atom is one of the top La atoms, chosen for its low coordination. It starts with 9 F as neighbours, of which no F is terminal.", "notation": "Each energy is that of its equation's right side less the left, so it's negative where energy is released. What isn't in square brackets is a gas. NMe₃ is trimethylamine.", "series": [{"series": "On fluorides and fluorinated surfaces, a metal atom takes 2 NMe₃", "what_changes": "the surface", "here": "LaF₃(0001)"}, {"series": "On LaF₃(0001), one La atom takes 2 of a neutral base", "what_changes": "the ligand", "here": "NMe₃"}, {"series": "On LaF₃(0001), one La atom takes one NMe₃ after another", "what_changes": "their number", "here": 2}], "method": {"slab": "The slab was cut from the crystal, at r²SCAN+rVV10's lattice, as a stoichiometric and nonpolar one whose ending the learned potential PET-MAD chose. Both its sides were relaxed in r²SCAN+rVV10 before its lowest atoms were held. For this record DFT relaxed all but the 24 held atoms of the slab's 108 (La₂₇F₈₁), in a periodic cell of 12.39 by 12.39 Å at 60° (1.33 nm²) that is 30 Å high.", "dft": "Plane-wave PAW DFT in our DFT code, with a cutoff of 570 eV (around which the plane waves fade out), the Γ point alone, Gaussian smearing of 0.02 eV and a dipole correction. Each gas is one molecule in a box, at the same cutoff. Structures were converged on r²SCAN+rVV10's own forces, to 0.03 eV/Å unless a doubt says otherwise, by our optimiser, in which a learned potential only chooses the next point. Each energy is then a single point with a search for lower electronic states, magnetic ones included. The values in HSE06-D3(BJ), rev-vdW-DF2, RPBE and ωB97M-V are such single points on r²SCAN+rVV10's structures, and not those methods' own minima or saddles. RPBE has no dispersion term, so can put a state that dispersion binds, as it does a large adsorbed molecule, far too high.", "search": "Each changed surface was searched with the potential PET-MAD-S 1.6, learned from r²SCAN without spin, with D3(BJ) added, in 144 to 480 relaxations from random starts, short hot dynamics, ligands placed anew and hops of anions. Only forms in which every ligand is whole and bonded to the reacting atom, and no other metal atom has moved by over 1.6 Å, were counted. Those counts include a deeper search, from new starts and with more moves of anions, for the surface without its La atom and 3 F. The vacancy was also searched without the limit on moves, which gained 0.1 eV at most. Molecules' shapes and spins were searched with the learned potential OrbMol-v2. DFT relaxed the lowest one or few of each, and its own lowest is given. A lower form may exist.", "crystal": "The bulk crystal is LaF₃ in the space group P-3c1, relaxed in r²SCAN+rVV10, with a 4×4×3 mesh of k-points."}, "known_errors": ["This sort of step hasn't been checked against measurements on surfaces.", "A search with twice the effort and another seed led DFT to a form of one of the changed surfaces over 0.1 eV lower in 11 of 46 repeated cases (by up to 1.33 eV). Those repeats were made without any deeper search. On halides, slabs with 1.5 to 2.1 times the atoms changed 12 cases' energies by 0.076 eV on average (2.1% of their mean size), and by at most 0.22. VASP, on the same structures and where it found the same total moments, changed 26 cases' energies by 0.035 eV on average (1.3% of their mean size), and by at most 0.18. A finer k-mesh changed 24 cases' energies by 0.007 eV on average (0.2% of their mean size), and by at most 0.08.", "With two or more ligands on the atom, one search alone can miss a far lower form. ", "Molecules and crystals passed our check of the changes between like cases, against measured or tabulated enthalpies, which include the vibrations that these energies lack. r²SCAN+rVV10's mean errors, with their shares of the enthalpies' mean size, were 0.17 eV (5%) for 19 sublimations of halides, 0.10 eV (9%) for 13 gaseous dimers and adducts, 0.31 eV (33%) for 9 gas reactions that each exchange two to four F for Cl (half of it from InF₃ alone) and 0.33 eV (35%) for 4 reactions that form gaseous acetylacetonates. In the first two groups its values mostly lie above the enthalpies. On r²SCAN+rVV10's structures the four shares were 4, 8, 50 and 52% in HSE06-D3(BJ); 11, 10, 39 and 46% in rev-vdW-DF2; 43, 42, 41 and 53% in RPBE; 4, 5, 35 and 24% in ωB97M-V.", "Energies are electronic ones, extrapolated to no smearing, with no zero-point, thermal or entropy terms and no spin–orbit coupling. They hold for this slab and coverage, and the slab's size wasn't varied for this case.", "These are differences between minima. No barrier was calculated, nor any decomposition of the ligands, and each gas is the one written molecule, though some would condense or form larger ones."], "values": [{"quantity": "energy for the atom to leave as its plain halide", "definition": "[the starting surface] → [the surface without its La atom and 3 F] + LaF₃", "eV": {"r²SCAN+rVV10": 6.3, "HSE06-D3(BJ)": 5.88, "rev-vdW-DF2": 5.32, "RPBE": 3.04, "ωB97M-V": 6.5}, "agreement": "The 4 methods with dispersion agree on the sign, and span 1.18 eV, or 19% of r²SCAN+rVV10's value. RPBE, without dispersion, has the same sign as r²SCAN+rVV10."}, {"quantity": "energy of the whole removal from this site", "definition": "[the starting surface] + 2 NMe₃ → [the surface without its La atom and 3 F] + LaF₃(NMe₃)₂", "eV": {"r²SCAN+rVV10": 4.22, "HSE06-D3(BJ)": 3.85, "rev-vdW-DF2": 3.4, "RPBE": 1.85, "ωB97M-V": 4.39}, "agreement": "The 4 methods with dispersion agree on the sign, and span 0.99 eV, or 23% of r²SCAN+rVV10's value. RPBE, without dispersion, has the same sign as r²SCAN+rVV10."}, {"quantity": "energy of the whole removal from the bulk crystal", "definition": "[one La atom's share of the bulk crystal] + 2 NMe₃ → LaF₃(NMe₃)₂", "eV": {"r²SCAN+rVV10": 2.49, "HSE06-D3(BJ)": 2.39, "rev-vdW-DF2": 2.01, "RPBE": 1.19, "ωB97M-V": 2.62}, "agreement": "The 4 methods with dispersion agree on the sign, and span 0.61 eV, or 24% of r²SCAN+rVV10's value. RPBE, without dispersion, has the same sign as r²SCAN+rVV10."}], "notes": ["In 144 relaxations, from the site as it was prepared, the potential found no minimum for the La atom with 2 NMe₃ on it, or for a state on the way to it. Most often a ligand was no longer bonded to the reacting atom. So the values that need it aren't given."], "states": {"about": "All of these are r²SCAN+rVV10's, unless a key names another method. An atom's number is its place in the cell, and a bonded neighbour is any atom within about 1.3 times the sum of the covalent radii. A slab's gap and edges are those of the whole thin slab at its k-points, surface states and underside included, so they aren't the material's own. Where a molecule has no bound empty level, its LUMO is a state of its box. The dipole is the whole cell's, and is positive where its positive end is on top. Numbers differ from state to state. Positions are those of the reacting atom, its ligands and their bonded neighbours, or of the atoms around a vacancy, with the vacuum along +z.", "each": [{"state": "the starting surface", "formula": "La₂₇F₈₁", "bonded_neighbours_Å": {"La27": "9 F at 2.37 to 2.97"}, "bonds_that_tie_it_to_the_surface_Å": {"La27": [2.37, 2.41, 2.42, 2.43, 2.48, 2.49, 2.51, 2.59, 2.97]}, "bader_charges_e": {"La27": 2.39}, "gap_eV": {"r²SCAN+rVV10": 6.93, "HSE06-D3(BJ)": 9.03}, "band_edges_from_the_vacuum_eV": {"r²SCAN+rVV10": {"highest_filled": -8.97, "lowest_empty": -2.04}, "HSE06-D3(BJ)": {"highest_filled": -10.04, "lowest_empty": -1.01}}, "dipole_e_Å": 0.01, "positions_Å": "La27 4.07 2.27 14.47; F65 6.55 1.16 13.26; F75 4.26 2.13 12.07; F83 3.93 4.47 13.26; F84 1.91 1.52 13.26; F85 4.13 0.00 13.67; F86 2.06 3.58 15.10; F87 6.19 3.58 14.66; F98 5.65 0.96 15.67; F99 2.54 0.83 15.67"}, {"state": "the surface with 1 NMe₃ on its La atom", "formula": "La₂₇C₃H₉NF₈₁", "bonded_neighbours_Å": {"La27": "8 F at 2.42 to 2.67, N109 2.83"}, "bonds_that_tie_it_to_the_surface_Å": {"La27": [2.42, 2.43, 2.46, 2.46, 2.48, 2.53, 2.55, 2.67]}, "ligands'_bonds_to_metal_atoms_Å": ["NMe₃: N109–La27 2.83"], "rise_from_its_starting_place_Å": 0.15, "bader_charges_e": {"La27": 2.38, "N109": -1.06, "sum over the ligands": 0.07}, "gap_eV": {"r²SCAN+rVV10": 4.77, "HSE06-D3(BJ)": 6.31}, "dipole_e_Å": 0.36}, {"state": "NMe₃", "formula": "C₃H₉N", "bader_charges_e": {"N1": -1.03}}, {"state": "the surface without its La atom and 3 F", "formula": "La₂₆F₇₈", "other_starts_relaxed_by_dft_lie_higher_by_eV": [0.05, 0.15], "bonded_neighbours_Å": {"F82": "La15 2.37, La26 2.47, La14 2.67", "F73": "La25 2.37, La26 2.58, La24 2.66", "F81": "La5 2.45, La24 2.46, La22 2.61", "F94": "La7 2.43, La19 2.55, La25 2.61", "F84": "La19 2.33, La22 2.37", "F83": "La7 2.31, La14 2.42", "F95": "La14 2.32, La15 2.37", "La15": "8 F at 2.37 to 2.96"}, "gap_eV": {"r²SCAN+rVV10": 6.39, "HSE06-D3(BJ)": 8.53}, "dipole_e_Å": 0.2, "positions_Å": "La15 0.14 2.26 14.46; F73 4.30 2.24 11.92; F81 4.04 4.77 13.41; F82 2.01 1.29 13.35; F83 4.10 -0.75 15.29; F84 -5.83 3.83 15.07; F94 6.53 1.07 13.49; F95 1.17 0.60 15.81"}, {"state": "LaF₃(NMe₃)₂", "formula": "LaC₆H₁₈N₂F₃", "bonded_neighbours_Å": {"La1": "F4 2.15, F2 2.18, F3 2.18, N5 2.68, N18 2.69"}, "bader_charges_e": {"La1": 2.21, "F2": -0.79, "F3": -0.79, "F4": -0.78, "N5": -1.09, "N18": -1.09}, "homo_lumo_gap_eV": {"r²SCAN+rVV10": 5.84, "HSE06-D3(BJ)": 6.45}, "positions_Å": "La1 10.33 8.88 8.80; F2 9.68 8.88 6.71; F3 11.40 10.57 9.66; F4 9.94 7.15 10.02; N5 12.70 8.55 7.60; C6 12.86 9.77 6.81; C7 12.67 7.38 6.73; C8 13.76 8.45 8.61; H9 13.82 9.77 6.26; H10 12.04 9.85 6.09; H11 12.84 10.64 7.47; H12 13.61 7.26 6.17; H13 12.51 6.48 7.34; H14 11.84 7.47 6.03; H15 14.75 8.39 8.14; H16 13.60 7.55 9.21; H17 13.72 9.32 9.26; N18 8.30 10.64 8.96; C19 8.15 11.11 10.34; C20 8.74 11.73 8.09; C21 7.07 10.03 8.46; H22 9.10 11.51 10.69; H23 7.86 10.28 10.98; H24 7.38 11.89 10.41; H25 7.99 12.54 8.06; H26 8.88 11.34 7.08; H27 9.68 12.13 8.46; H28 6.25 10.76 8.44; H29 6.77 9.21 9.11; H30 7.24 9.65 7.46"}, {"state": "LaF₃", "formula": "LaF₃", "bonded_neighbours_Å": {"La1": "F2 2.10, F3 2.10, F4 2.10"}, "bader_charges_e": {"La1": 2.24, "F4": -0.75}}]}, "run_times": ["r²SCAN+rVV10 relaxation in our DFT code, with the learned potential PET-MAD choosing the steps, 8 runs (104 to 121 atoms): 36 to 142 s each on 16 vCPUs (AMD EPYC).", "r²SCAN+rVV10 single point in our DFT code, with a search for lower electronic states, 8 runs (104 to 121 atoms): 54 to 123 s each on 16 vCPUs (AMD EPYC, Intel Xeon).", "search for low forms with the learned potential PET-MAD and D3(BJ), 6 runs (104 to 121 atoms): 872 to 3,701 s each on 16 vCPUs (AMD EPYC, Intel Xeon).", "search for low forms with the learned potential PET-MAD and D3(BJ) (108 atoms): 1,878 s on 32 vCPUs (AMD EPYC).", "rev-vdW-DF2 single point in our DFT code, with a search for lower electronic states, 4 runs (104 to 121 atoms): 42 to 123 s each on 16 vCPUs (AMD EPYC, Intel Xeon 6975P-C).", "RPBE single point in our DFT code, with a search for lower electronic states, 4 runs (104 to 121 atoms): 34 to 115 s each on 16 vCPUs (AMD EPYC, Intel Xeon).", "HSE06-D3(BJ) single point in our DFT code, with a search for lower electronic states, 3 runs (104 to 121 atoms): 15 to 22 s each on one H100.", "ωB97M-V single point in our DFT code, with a search for lower electronic states, 3 runs (104 to 108 atoms): 33 to 36 s each on one H200.", "ωB97M-V single point in our DFT code, with a search for lower electronic states (121 atoms): 41 s on one H100.", "search for a molecule's low forms with the learned potential OrbMol-v2, 3 runs (4 to 30 atoms): 15 to 149 s each on 8 vCPUs (AMD EPYC).", "r²SCAN+rVV10 relaxation of a molecule in our DFT code, with the learned potential OrbMol-v2 choosing the steps, 3 runs (4 to 30 atoms): 27 to 120 s each on 16 vCPUs (AMD EPYC, Intel Xeon).", "r²SCAN+rVV10 single point of a molecule in our DFT code, with a search for lower electronic states, 2 runs (4 to 13 atoms): 30 to 40 s each on 8 vCPUs (AMD EPYC).", "rev-vdW-DF2 single point of a molecule in our DFT code, with a search for lower electronic states, 2 runs (4 to 13 atoms): 22 s each on 8 vCPUs (AMD EPYC).", "RPBE single point of a molecule in our DFT code, with a search for lower electronic states, 2 runs (4 to 13 atoms): 11 to 13 s each on 8 vCPUs (AMD EPYC).", "HSE06-D3(BJ) single point of a molecule in our DFT code, with a search for lower electronic states, 2 runs (4 to 13 atoms): 27 to 30 s each on 8 vCPUs (AMD EPYC).", "ωB97M-V single point of a molecule in our DFT code, with a search for lower electronic states, 2 runs (4 to 13 atoms): 84 to 89 s each on 8 vCPUs (AMD EPYC).", "r²SCAN+rVV10 single point of a molecule in our DFT code, with a search for lower electronic states (30 atoms): 103 s on 16 vCPUs (AMD EPYC 9755).", "rev-vdW-DF2 single point of a molecule in our DFT code, with a search for lower electronic states (30 atoms): 145 s on 16 vCPUs (Intel Xeon).", "RPBE single point of a molecule in our DFT code, with a search for lower electronic states (30 atoms): 68 s on 16 vCPUs (Intel Xeon).", "HSE06-D3(BJ) single point of a molecule in our DFT code, with a search for lower electronic states (30 atoms): 13 s on one H100.", "ωB97M-V single point of a molecule in our DFT code, with a search for lower electronic states (30 atoms): 31 s on one H100.", "HSE06-D3(BJ) single point in our DFT code, with a search for lower electronic states (104 atoms): 16 s on one H200.", "r²SCAN+rVV10 single point of the bulk crystal in our DFT code, with a search for lower electronic states (24 atoms): 11 s on 16 vCPUs (AMD EPYC).", "rev-vdW-DF2 single point of the bulk crystal in our DFT code, with a search for lower electronic states (24 atoms): 9 s on 16 vCPUs (AMD EPYC).", "RPBE single point of the bulk crystal in our DFT code, with a search for lower electronic states (24 atoms): 9 s on 16 vCPUs (AMD EPYC).", "HSE06-D3(BJ) single point of the bulk crystal in our DFT code, with a search for lower electronic states (24 atoms): 364 s on 16 vCPUs (AMD EPYC).", "ωB97M-V single point of the bulk crystal in our DFT code, with a search for lower electronic states (24 atoms): 36 s on one H200."]}